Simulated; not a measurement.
{"formula": "Ir4PdAl5", "space_group": "P4/mmm", "property": "Mössbauer parameters", "of": {"nucleus": "193Ir"}, "method": {"name": "r²SCAN", "program": "dft", "known_error": "These runs use's own PAW data, which differ from the ground state's."}, "notes": ["Spin–orbit coupling is left out, which can move the gradients at and beside Ir. In our tests it moved some heavy elements' by next to nothing, and Bi's in Bi₂Se₃ by over half."], "values": {"sites": {"Ir1": {"isomer_shift_mm_per_s": -0.33, "quadrupole_splitting_mm_per_s": 0.77, "Vzz_1e21_V_per_m2": 5.02, "asymmetry": 0, "Vzz_axis": "along c"}, "Ir2": {"isomer_shift_mm_per_s": -0.4, "quadrupole_splitting_mm_per_s": 1.18, "Vzz_1e21_V_per_m2": 7.63, "asymmetry": 0, "Vzz_axis": "along c"}}, "mean_isomer_shift_mm_per_s": -0.36}, "structure": {"cell": {"a": 2.95, "c": 15.626}, "sites": [["Ir", "2g", 0, 0, 0.206], ["Ir", "2g", 0, 0, 0.4028], ["Pd", "1a", 0, 0, 0], ["Al", "1d", 0.5, 0.5, 0.5], ["Al", "2h", 0.5, 0.5, 0.1056], ["Al", "2h", 0.5, 0.5, 0.3038]], "relaxed_in": "r²SCAN", "starting_structure": "a calculated one from the Alexandria database"}, "ground_state": {"method": "r²SCAN", "program": "dft", "energy_above_hull_meV_per_atom": 8, "magnetic_order": "none"}, "notes_on_the_results": {"notes": ["The parameters are for atoms at rest. Velocities are for the γ ray of 73 keV. The splitting has the sign of eQVzz, for the ground level's tabulated quadrupole moment Q of +751 mb (Stone, IAEA, INDC(NDS)-0833, 2021). A site's number counts its element's sites in the structure's order.", "By Löwdin's projections in the DFT code, Ir1's d orbitals hold 8.19 electrons, and dxy + dx²−y² − (dxz + dyz)/2 − dz² is −0.10, with z along the axis of Vzz; Ir2's d orbitals hold 8.20 electrons, and dxy + dx²−y² − (dxz + dyz)/2 − dz² is −0.02, with z along the axis of Vzz. These counts move charge from anions to cations, so they compare only between sites with like neighbours, and to about 0.03 electron. A positive imbalance makes Vzz more positive, but uneven p orbitals, which aren't counted, often outweigh it.", "The isomer shift is against Ir metal, from the density at the nucleus by a straight line that is fitted to the measured shifts of 7 sites. So few sites make the known error itself unsure, and five of them are complex ions, which we calculated in salts of our own choice."]}, "run_times": {"this_property": ["r²SCAN single point with electric field gradients (10 atoms, 2,904 k-points): 1.8 min on 4 vCPUs (Intel Xeon).", "r²SCAN single point with electric field gradients on a coarser k-mesh as a check (10 atoms, 1,350 k-points): 33 s on 4 vCPUs (Intel Xeon).", "r²SCAN single point (10 atoms, 676 k-points): 16 s on 4 vCPUs (AMD EPYC).", "Together these used 10 vCPU-minutes."]}}